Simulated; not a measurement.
{"formula": "PbReO4Cl", "space_group": "Pmn2_1", "property": "band gap", "method": {"name": "HSE06, without phonons or spin–orbit coupling, but for the values that name the coupling", "program": "dft", "known_error": "In our tests on 35 oxides of early transition metals to which it gave over 4 eV, HSE06's gap was always wider than the measured one, mostly an edge of absorption, by 1.0 eV on average."}, "notes": ["HSE06's band edges were sought on its k-mesh, at points where the ground state's bands lie at or near their edges, and where its own levels pointed to a narrower gap. So a place that symmetry doesn't fix is usually taken from those bands, and is only rough.", "The change that spin–orbit coupling makes to the gap is from HSE06 made self-consistent with it.", "In our tests on five halides of Tl or Pb, HSE06's gap with the coupling was 0.4 to 1.0 eV narrower than the measured one.", "Coordinates of k are in the reciprocal axes of the conventional cell."], "values": {"band_gap_eV": 4.55, "gap_type": "indirect", "valence_top_at": "Γ", "conduction_bottom_at": "near k = (0.32, 0.5, 0.35)", "least_direct_gap_eV": 4.7, "least_direct_gap_at": "near k = (0.2, 0, 0)", "band_gap_with_spin_orbit_eV": 4.18, "least_direct_gap_with_spin_orbit_eV": 4.29}, "structure": {"cell": {"a": 5.719, "b": 9.446, "c": 4.515}, "sites": [["Pb", "2a", 0, 0.1774, 0], ["Re", "2a", 0, 0.6301, 0.0079], ["O", "2a", 0, 0.4559, 0.8926], ["O", "2a", 0, 0.6291, 0.3869], ["O", "4b", 0.2483, 0.2807, 0.3982], ["Cl", "2a", 0, 0.9632, 0.4337]], "relaxed_in": "r²SCAN", "starting_structure": "a measured one from the Crystallography Open Database"}, "ground_state": {"method": "r²SCAN", "program": "dft", "energy_above_hull_meV_per_atom": 0, "band_gap_eV": 3.78, "band_gap_with_spin_orbit_eV": 3.48, "magnetic_order": "none"}, "run_times": {"this_property": ["HSE06 single point with band energies, 2 runs (14 atoms): 41 s (18 k-points, bands at 2 k-points) and 67 s (24 k-points, bands at 4 k-points) on 16 vCPUs (AMD EPYC).", "HSE06+SOC single point with band energies (14 atoms, 18 k-points, bands at 2 k-points): 4.0 min on 16 vCPUs (Intel Xeon).", "Together these used 93 vCPU-minutes."]}}